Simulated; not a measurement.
{"formula": "Na2CuScF7", "space_group": "Pnma", "property": "magnetic ordering temperature, exchange couplings and magnons", "method": {"name": "r²SCAN+U (U = 3 eV on Cu) fit to collinear orders' energies, with a classical Monte Carlo", "program": "The DFT code and UppASD 6.0.2", "known_error": "Our tests had too few crystals with such spins to give its error."}, "notes": ["These values belong to the calculated collinear order, which may well not be the real one, and another order would have others.", "The couplings are from the energies of collinear orders, with the relaxed crystal held. 13 runs were made, in cells of up to 88 atoms. The k-meshes have 12 to 24 points.", "The Curie–Weiss temperature is much rougher than an ordering temperature, and can have the wrong sign where couplings compete.", "With the same couplings, quantum spins S would have mean-field and Curie–Weiss temperatures (S + 1)/S times as large as these classical ones.", "With a U the couplings and magnons may still be too strong. Classical spins order too low, which can hide that in the temperature.", "The remaining notes are on the crystal's structure and ground state.", "In our tests on five chlorides and bromides, the gap in r²SCAN with a U was up to 1.5 eV too narrow. We have tested no fluoride, whose gap may be several eV too narrow.", "r²SCAN+U can choose the wrong magnetic order, or give one to a crystal that really has none."], "caution": "The crystal's structure or ground state is in some doubt; see the notes after the results.", "values": {"neel_temperature_K": null}, "structure": {"cell": {"a": 10.165, "b": 7.23, "c": 7.484}, "sites": [["Na", "4a", 0, 0, 0], ["Na", "4c", 0.2399, 0.25, 0.2769], ["Cu", "4b", 0, 0, 0.5], ["Sc", "4c", 0.2225, 0.25, 0.7503], ["F", "4c", 0.082, 0.25, 0.5106], ["F", "4c", 0.1431, 0.25, 0.0019], ["F", "4c", 0.3457, 0.25, 0.5421], ["F", "8d", 0.1246, -0.0004, 0.7342], ["F", "8d", 0.1395, 0.5594, 0.3454]], "relaxed_in": "r²SCAN+U (U = 3 eV on Cu)", "starting_structure": "a measured one from the Crystallography Open Database"}, "ground_state": {"method": "r²SCAN+U", "program": "dft", "energy_above_hull_meV_per_atom": 10, "magnetic_order": "antiferromagnetic"}, "notes_on_the_results": {"notes": ["Without a U, this fit gave KCuF₃ five times its measured temperature, so with spins on Cu none of the figures below is given as a value.", "They are fitted to E = −Σ J e·e over pairs of unit vectors, so a positive J favours parallel spins. There are 6 couplings, out to 7.5 Å, which take in those of longer bonds. Of the couplings, 1 is too small to tell from none, and taken as none. The fit misses the energies by 0.00 meV per spin, where those energies span 1.6 meV per spin. The spins are Cu 1.0 μB, by the orders' net moments.", "The chief couplings in meV, each with the first atom's number of such neighbours and how their spins lie: Cu–Cu −0.78 (2 at 3.61 Å, opposed), −0.02 (4 at 6.31 Å, opposed), +0.01 (2 at 7.23 Å, parallel), 0.00 (8 at 7.27 Å, parallel).", "All of one atom's couplings add up to: Cu +1.65 meV. In such a sum each counts as positive where it favours this order. In the model, parallel spins lie 1.6 meV per spin above this order, with the structure held.", "In the model this order is stable against every small turn, so no spiral, canting or other order lies lower.", "In a classical Monte Carlo (UppASD) it orders at 2.0 K, against 6.4 K in mean field. The Curie–Weiss temperature is −6.2 K for these classical spins.", "Magnons, by UppASD's linear spin-wave theory without anisotropy: their band is 3.3 meV wide, and long waves travel at 1.8 km/s in the fastest direction and 0.43 in the slowest.", "The remaining notes are on the crystal's structure and ground state.", "The crystal's relaxation moved far from the starting structure.", "Its volume ends 6% smaller than in the measured structure from which it began, which is beyond the usual error."]}, "run_times": {"this_property": ["r²SCAN+U single point, 13 runs (spin-polarised): from 20 s (44 atoms, 24 k-points) to 67 s (88 atoms, 12 k-points) on 16 vCPUs (AMD EPYC), summing to 9.6 min.", "UppASD, classical Heisenberg Monte Carlo temperature scan with the model's ground state and spin waves (4 spins and 32 couplings per cell, supercells of some thousands of spins): 23 s on 16 vCPUs (AMD EPYC).", "Together these used 2.7 vCPU-hours."]}}